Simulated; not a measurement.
{"formula": "K3NaOs2O8", "space_group": "P-3m1", "property": "a calculation that gave no result", "of": {"calculation": "magnetocrystalline anisotropy", "settings": {"functional": "r2SCAN", "self-consistent": false}}, "method": {"name": "magnetocrystalline anisotropy, for the crystal as relaxed in r²SCAN", "program": "dft"}, "notes": ["The remaining notes are on the crystal's structure and ground state.", "With spin–orbit coupling a gap in r²SCAN is usually too narrow, so it needn't be nearer the real one than the gap without.", "The magnetic orders were compared without spin–orbit coupling, which is strong on Os, and can change which is lowest.", "r²SCAN can choose the wrong magnetic order, or give one to a crystal that really has none."], "caution": "The crystal's structure or ground state is in some doubt; see the notes after the results.", "structure": {"cell": {"a": 5.94, "c": 7.673}, "sites": [["K", "1a", 0, 0, 0], ["K", "2d", "1/3", "2/3", 0.3568], ["Na", "1b", 0, 0, 0.5], ["Os", "2d", "1/3", "2/3", 0.7953], ["O", "2d", "1/3", "2/3", 0.0256], ["O", "6i", 0.1744, 0.8256, 0.6973]], "relaxed_in": "r²SCAN", "starting_structure": "a calculated one, made by putting other elements into a structure from the Materials Project or the Crystallography Open Database and relaxing it with the learned potential PET-OMat"}, "ground_state": {"method": "r²SCAN", "program": "dft", "energy_above_hull_meV_per_atom": 62, "magnetic_order": "antiferromagnetic"}, "notes_on_the_results": {"notes": ["The anisotropy is not settled, since second variation couldn't be solved, and self-consistent runs alone aren't made for an order of so low a symmetry. The finest k-mesh has 30 points, with a smearing of 0.05 eV.", "The remaining notes are on the crystal's structure and ground state.", "Without a U, the gap in r²SCAN of a compound with moments on an open d shell can be several times too narrow."]}, "run_times": {"this_calculation": ["r²SCAN single point with force-theorem magnetic anisotropy, stopped by an error (28 atoms, 30 k-points, spin-polarised): 54 s on 16 vCPUs (Intel Xeon).", "r²SCAN single point (28 atoms, 30 k-points, spin-polarised): 20 s on 16 vCPUs (Intel Xeon).", "pymatgen, Ewald sums of magnetic dipoles: 1 s on 4 vCPUs (AMD EPYC).", "Together these used 20 vCPU-minutes."]}}